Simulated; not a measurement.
{"series": "Ti(CH3NCH2)(N(CH3)2)Cl2*, on the clean faces of conductors", "what_changes": "the face", "about": "These values are gathered from the members' own records, and the series may have further members that aren't given here. A pair of members is compared in the methods that have both. The methods disagree on it if two put it in opposite orders, each by more than any stated margin, and it's otherwise too close to tell if one is within that margin. Signs are counted likewise. A percentage is null where the mean size is within the margin. Agreement between methods doesn't show that they're right.", "quantities": [{"quantity": "the energy of Ti(solid) + 4 CH4(g) + 2 NH3(g) + 2 HCl(g) → Ti(CH3NCH2)(N(CH3)2)Cl2* + 6.5 H2(g), in eV", "methods_and_checks": ["Plane-wave PAW DFT. rev-vdW-DF2 made the structures and vibrations, from starts that learned potentials proposed, and r²SCAN+rVV10, optB88-vdW and RPBE are single points on those structures. optB88-vdW is close kin to rev-vdW-DF2, so their agreement shows little, and RPBE has no dispersion, so it binds large fragments too weakly. A star marks what is adsorbed. Each fragment is alone in its cell on a clean face, where a film that grows is crowded and rough. Energies are electronic, with no zero-point energy unless they say so. Against 9 binding energies of H, O and small molecules on Ru, Rh and Ir, derived from measurements, the mean absolute error was 0.33 eV (29% of the mean size) in rev-vdW-DF2, 0.49 (43%) in r²SCAN+rVV10, 0.33 (29%) in optB88-vdW and 0.29 (25%) in RPBE. In rev-vdW-DF2, all of them were too strong. RPBE's error is mostly that of NH₃ and two alkanes, which it binds too weakly or not at all. In rev-vdW-DF2, 7 differences between them of over 0.2 eV (0.61 on average) were 25% off, and 100% had the right sign. So rev-vdW-DF2 missed our pass mark (0.2 eV and 25%, with differences under 50% off and 85% right in sign). Trends between faces are barely tested. No measured case had a halogen, a precursor or a large ligand, or was on Mo or a compound. In all 26 whole reactions that were checked against tabulated enthalpies (of metal halides, carbonyls and RuO₄), all four methods put the way from the gaseous precursor to the film too far uphill, by a mean 1.6 to 1.9 eV a molecule (47% to 57% of the mean size). Their spread doesn't show this error, and how it's shared among the steps is unknown."], "members": [{"member": "Al₃Ti(110)", "rev-vdW-DF2": -1.49, "r²SCAN+rVV10": -1.28, "optB88-vdW": -1.86, "RPBE": 1.47}, {"member": "C49-TiSi₂(021)", "rev-vdW-DF2": -1.48, "r²SCAN+rVV10": -1.36, "optB88-vdW": -1.73, "RPBE": 1.77}, {"member": "C54-TiSi₂(111)", "rev-vdW-DF2": -0.97, "r²SCAN+rVV10": -0.68, "optB88-vdW": -1.25, "RPBE": 2.21}, {"member": "C54-TiSi₂(131)", "rev-vdW-DF2": -3.13, "r²SCAN+rVV10": -3.03, "optB88-vdW": -3.45, "RPBE": 0.27}, {"member": "TiN(100)", "rev-vdW-DF2": -2.49, "r²SCAN+rVV10": -2.74, "optB88-vdW": -3.01, "RPBE": 0.89}, {"member": "Ti₅Si₃(0001)", "note": "It has no spin in r²SCAN+rVV10, which would make the slab a stronger magnet. Its energy includes rev-vdW-DF2's change with spin less the clean slab's, of -0.04 eV. It had the program's warning on its electronic state: changed order, unconfirmed state. In DFT 2 of its 4 starts didn't stay whole, and the lowest of those became Ti(N(CH3)2)Cl2* + CH3NCH2*, so this minimum may be a high and short-lived one, whose energy is no guide to how strongly the face binds it.", "rev-vdW-DF2": -3.24, "r²SCAN+rVV10": -3.13, "optB88-vdW": -3.5, "RPBE": 0.13}, {"member": "γ-TiAl(110)", "rev-vdW-DF2": -1.72, "r²SCAN+rVV10": -1.58, "optB88-vdW": -2.06, "RPBE": 1.31}], "agreement": {"margin": 0.05, "all methods but RPBE": {"on_each_member's_sign": {"agree": 7, "disagree": 0}, "on_each_pair's_order": {"agree": 19, "disagree": 1, "too_close_to_tell": 1}}, "all methods": {"on_each_member's_sign": {"agree": 0, "disagree": 7}, "on_each_pair's_order": {"agree": 19, "disagree": 1, "too_close_to_tell": 1}}, "r²SCAN+rVV10 against rev-vdW-DF2": {"on_each_member's_sign": {"agree": 7, "disagree": 0}, "on_each_pair's_order": {"agree": 20, "disagree": 0, "too_close_to_tell": 1}, "mean_difference": 0.103, "mean_absolute_difference_as_percent_of_the_mean_size": 8.4, "mean_absolute_difference_in_changes_between_members_as_percent_of_their_mean_size": 16.8}, "optB88-vdW against rev-vdW-DF2": {"on_each_member's_sign": {"agree": 7, "disagree": 0}, "on_each_pair's_order": {"agree": 19, "disagree": 0, "too_close_to_tell": 2}, "mean_difference": -0.334, "mean_absolute_difference_as_percent_of_the_mean_size": 16.1, "mean_absolute_difference_in_changes_between_members_as_percent_of_their_mean_size": 9.8}, "RPBE against rev-vdW-DF2": {"on_each_member's_sign": {"agree": 0, "disagree": 7}, "on_each_pair's_order": {"agree": 20, "disagree": 0, "too_close_to_tell": 1}, "mean_difference": 3.22, "mean_absolute_difference_as_percent_of_the_mean_size": 155.4, "mean_absolute_difference_in_changes_between_members_as_percent_of_their_mean_size": 19.9}}}]}